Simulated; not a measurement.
{"formula": "Tl2PbOsO6", "space_group": "R-3", "property": "spin–orbit splittings at the band edges", "method": {"name": "r²SCAN with spin–orbit coupling", "program": "dft", "known_error": "In our tests on 11 semiconductors with no atom heavier than tellurium, r²SCAN's split-off energies were typically 5% under the measured ones (in Carrier and Wei, arXiv:cond-mat/0403409), while its gaps are usually too narrow, and its spin splittings have had only one test against measurement (Sakano et al., arXiv:1205.3005)."}, "notes": ["The bands, and so the gap, were made self-consistent with spin–orbit coupling, with no atom moved.", "The crystal has an inversion, which with time reversal keeps every level twofold, so no band's spins are split.", "Coordinates of k are in the reciprocal axes of the conventional cell.", "The remaining notes are on the crystal's structure and ground state.", "The ground state's two gaps alone don't show whether spin–orbit coupling has inverted the bands.", "With spin–orbit coupling a gap in r²SCAN is usually too narrow, unless the bands are inverted, so it needn't be nearer the real one than the gap without."], "caution": "Some of these results are doubtful; see the notes after them.", "values": {"r²SCAN_gap_without_the_coupling_eV": 0.26, "r²SCAN_gap_with_the_coupling_eV": 0.15, "valence_top_at": "zone-boundary point k = (0, 0, 1.5)", "conduction_bottom_at": "Γ", "valence_spin_splitting_meV": 0, "valence_spin_splitting_coefficient_α_eV_Å": 0, "conduction_split_off_energy_eV": 0.37, "conduction_spin_splitting_meV": 0, "conduction_spin_splitting_coefficient_α_eV_Å": 0}, "structure": {"cell": {"a": 6.188, "c": 13.946}, "sites": [["Tl", "6c", 0, 0, 0.2524], ["Pb", "3a", 0, 0, 0], ["Os", "3b", 0, 0, 0.5], ["O", "18f", 0.0657, 0.4535, 0.2445]], "relaxed_in": "r²SCAN", "starting_structure": "a calculated one, made by putting other elements into a structure from the Materials Project or the Crystallography Open Database and relaxing it with the learned potential PET-OMat"}, "ground_state": {"method": "r²SCAN", "program": "dft", "energy_above_hull_meV_per_atom": 55, "magnetic_order": "none"}, "notes_on_the_results": {"notes": ["In so narrow a gap the coupling may have inverted the bands, which this calculation doesn't check.", "Without the coupling, the conduction edge at Γ has three levels within 51 meV. With it, the second pair of levels there lies 3.6 meV higher than the first, and the third 369 meV higher. That fits one threefold level which the crystal field has split, with a split-off energy of 365 meV, though the levels' orbitals weren't examined.", "Without the coupling, the valence edge isn't a threefold level that lies clear of the other bands, so it gets no split-off energy.", "The remaining notes are on the crystal's structure and ground state.", "In r²SCAN, a gap as narrow as this crystal's is often half the real one, or less."]}, "run_times": {"this_property": ["r²SCAN+SOC single point with band energies (10 atoms, 98 k-points, with a search for the band edges over many further k-points): 10 s on 16 vCPUs (AMD EPYC)."]}}